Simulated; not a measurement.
{"formula": "La6Co13Sn", "space_group": "I4/mcm", "property": "surface energy and work function", "of": {"face": "(1 0 1)", "terminations": ["La, with Co at 0.29 Å and LaCo at 0.58 Å beneath it as cut", "Co, with La at 0.26 Å, Co at 0.55 Å and Co at 0.64 Å beneath it as cut"]}, "method": {"name": "r²SCAN on a slab", "program": "dft", "known_error": "In our r²SCAN tests on four faces of Fe and Ni, work functions were 0.25 to 1.0 eV too low, and Fe's mean surface energy matched measurement; other magnets' are untested."}, "notes": ["The slab was started in the crystal's magnetic order, and no other was tried at the face.", "The surface stress is rough: in our test on one face of a metal, it went from 0.8 to 1.9 N/m with the mesh and the thickness.", "The moments are sizes, for each element's outermost atoms, however deep those lie. Each is within a sphere whose radius is about 0.4 of its atom's shortest bond, so a change in that bond at the face changes the value by that alone.", "The cut breaks 18.8 Co–Co (2.36 to 2.54 Å), 14.9 La–Co (3.04 to 3.50 Å), 5.9 La–La (3.53 to 3.84 Å) and 5.0 La–Sn (3.40 to 3.55 Å) bonds per nm², for the two new faces together.", "The slab's two sides differ, so its energy and stress are their means, and any pair of numbers is in the order of the terminations.", "The slab is bare and stoichiometric. A learned potential (PET-OMat) chose its cut and starting positions, from which r²SCAN relaxed it, with its middle held. A reconstruction may have been missed, and no other thickness was tried.", "The values leave out spin–orbit coupling.", "The remaining notes are on the crystal's structure and ground state.", "r²SCAN puts the magnetic metals Cr, Fe and Co too low in energy beside many of their compounds, so one that has been made can seem unstable, most of all where that element is among its competing phases.", "r²SCAN can give a metal moments that are too large, or that the real one lacks, and can choose the wrong order."], "caution": "Some of these results are doubtful; see the notes after them.", "structure": {"cell": {"a": 7.942, "c": 24.147}, "sites": [["La", "8f", 0, 0, 0.1031], ["La", "16l", 0.1572, 0.6572, 0.1831], ["Co", "4d", 0, 0.5, 0], ["Co", "16k", 0.0641, 0.2094, 0], ["Co", "16l", 0.1122, 0.6122, 0.4143], ["Co", "16l", 0.1792, 0.6792, 0.0546], ["Sn", "4a", 0, 0, 0.25]], "relaxed_in": "r²SCAN", "starting_structure": "a calculated one from the Materials Project", "slab": {"atoms": 80, "thickness_A": 15.1, "surface_cell": {"a": 7.94, "b": 13.32, "gamma": 107.4}}}, "values": {"mean_surface_energy_J_per_m2": 1.43, "work_function_eV": [2.52, 2.89], "mean_tensile_surface_stress_averaged_over_directions_N_per_m": 1.0, "outer_atoms_move_out_from_slab_middle_A": [{"La": 0.14}, {"Co": -0.23}], "moment_within_spheres_of_topmost_atoms_μB": [{"Co": 1.87}, {"Co": 2.06}], "their_moment_within_spheres_in_the_crystal_μB": [{"Co": 1.84}, {"Co": 1.88}]}, "ground_state": {"method": "r²SCAN", "program": "dft", "energy_above_hull_meV_per_atom": 11, "magnetic_order": "ferromagnetic"}, "notes_on_the_results": {"notes": ["Relaxing forms new La–Co bonds of 2.16 Å in place of severed ones.", "It moves La atoms by up to 2.4 Å, so the values are of a face that has rearranged, and may no longer end as it was cut.", "Another cut of this face gives 1.44 J/m², as the mean of its two sides."]}, "run_times": {"this_property": ["The learned potential PET-OMat, first guess at the structure, which DFT may not use (40 atoms): 9 s on 4 vCPUs (AMD EPYC).", "The learned potential PET-OMat, screening and relaxations of candidate slabs, 3 runs (at most 96 atoms): from 1.8 min (1 face) to 3.7 min (4 faces) on 16 vCPUs (AMD EPYC), summing to 7.8 min.", "r²SCAN relaxation in a fixed cell, 2 runs (40 atoms, 25 k-points, spin-polarised, cell with vacuum, 5 steps): 2.0 to 2.2 min each on 16 vCPUs (AMD EPYC).", "r²SCAN relaxation in a fixed cell, 4 runs (80 atoms, 15 k-points, spin-polarised, cell with vacuum): from 18 min (11 steps) to 42 min (15 steps) on 32 vCPUs, summing to 2.1 h.", "r²SCAN single point, 5 runs (40 atoms, spin-polarised): from 1.8 min (49 k-points, cell with vacuum) to 8.4 min (315 k-points) on 16 vCPUs, summing to 26 min.", "r²SCAN single point, 4 runs (80 atoms, spin-polarised, cell with vacuum): from 12 min (35 k-points) to 21 min (28 k-points) on 32 vCPUs (AMD EPYC), summing to 59 min.", "Together these used 108 vCPU-hours.", "These runs were for 6 cuts of its faces together."]}}